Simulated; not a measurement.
{"formula": "Na3Tl3MnI8", "space_group": "R-3m", "property": "magnetic ground state among collinear orders", "method": {"name": "r²SCAN+U+rVV10 (U = 1.7 eV on Mn)", "program": "dft", "known_error": "On oxides and halides with a U in our tests, it told rightly whether a magnet has a net moment or is an antiferromagnet in 158 of 184, missed measured ordered moments by 0.3 μB on average, and gave an order to 10 of 11 that really have none. Its competing phases and elements may have used any of our builds. Put on one zero, their energies agreed within 0.13 meV per atom in nine of ten, but about one magnetic run in fifty ended in another state."}, "notes": ["The moments are spins alone, and a site's is that within a sphere whose radius is about 0.4 of its atom's shortest bond.", "The values with spin–orbit coupling rest on a further run, with no atom moved and the spins started along c. All the others leave it out.", "In our tests on five chlorides and bromides, the gap in r²SCAN with a U was up to 1.5 eV too narrow.", "With spin–orbit coupling a gap in r²SCAN+U+rVV10 is usually too narrow, so it needn't be nearer the real one than the gap without."], "caution": "Some of these results are doubtful; see the notes after them.", "values": {"magnetic_order": "antiferromagnetic", "kind_of_order_is_decided_in_this_method": true, "net_moment_μB_per_formula_unit": 0.0, "site_moments_μB": {"Mn": [4.67, -4.67]}, "with_spin_orbit": {"sizes_of_spin_moments_μB": {"Mn": 4.67}}, "without_it_on_the_same_k_points": {"sizes_of_spin_moments_μB": {"Mn": 4.67}}, "list_of_orders": [{"order": "the ground state's order (spins opposed in 2/3 of the Mn–Mn pairs at 9.09 Å and 2/3 at 9.63 Å)", "energy_meV_per_magnetic_atom": -0.5}, {"order": "spins opposed in 2/3 of the Mn–Mn pairs at 9.09 Å and 1/3 at 9.63 Å", "energy_meV_per_magnetic_atom": -0.4}, {"order": "spins opposed in none of the Mn–Mn pairs at 9.09 Å and all at 9.63 Å", "energy_meV_per_magnetic_atom": -0.3}, {"order": "parallel spins", "energy_meV_per_magnetic_atom": 0}]}, "structure": {"cell": {"a": 9.091, "c": 24.238}, "sites": [["Na", "9d", 0.5, 0, 0.5], ["Tl", "9e", 0.5, 0, 0], ["Mn", "3b", 0, 0, 0.5], ["I", "6c", 0, 0, 0.2404], ["I", "18h", 0.1554, 0.8446, 0.5693]], "relaxed_in": "r²SCAN+U+rVV10 (U = 1.7 eV on Mn)", "starting_structure": "a calculated one from the Alexandria database"}, "ground_state": {"method": "r²SCAN+U+rVV10", "program": "dft", "energy_above_hull_meV_per_atom": 39}, "notes_on_the_results": {"notes": ["By their coarse meshes of k-points, the list's energies can be several meV off.", "Spins are opposed in 2/3 of the Mn–Mn pairs at 9.09 Å and in 2/3 at 9.63 Å. The spins form alternating (012) layers, 6.6 Å apart. With its spins parallel, the net moment is 5.00 μB per formula unit, which counts the spin outside the spheres too. The spins lie 9.1 Å or more apart and hardly couple, so they would be paramagnetic at all but the lowest temperatures.", "This is the lowest state found from four collinear starts. The list's distances and energies, per Mn, are from rougher runs with fewer k-points, on the structure relaxed from parallel spins. With the full k-points, and relaxed only where that promised a gain, this state lies 0.5 meV per Mn below parallel spins. Relaxing this order promised next to no gain, so its structure is the one to which the parallel start relaxed.", "The ground state's band edges weren't searched for again with spin–orbit coupling, so its gap with that may be too wide."]}}